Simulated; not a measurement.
{"formula": "Sc2SiO5", "space_group": "C2/c", "property": "lattice thermal conductivity", "of": {"temperature_K": 300}, "method": {"name": "the phonons' Boltzmann equation with three-phonon, four-phonon and isotope scattering, and wave-like tunnelling between branches, on forces from r²SCAN", "program": "The DFT code, phono3py 4.13 and FourPhonon 1.3, with our own scripts for the force constants", "known_error": "In our test of r²SCAN near 300 K on 44 crystals that are bonded in three dimensions, it lay typically 13% above single crystals' measured values and 50% above polycrystals', and one in ten was off by a factor of 2."}, "notes": ["The crystal is taken as perfectly ordered, and any mixing of its elements on one kind of site, as in a solid solution, would usually lower the conductivity, and greatly if their masses differ widely.", "The conductivity is a mean over directions, for the perfect lattice as it is at 0 K, whether or not that survives to this temperature.", "The force constants were fitted to the forces in 70 randomly displaced supercells, with Born charges found by perturbation theory with r²SCAN.", "The strongest bonds set the cubic forces' share, which says little of a loosely held atom.", "The carriers' medians are weighted by the heat that each mode carries, and that of the free path needn't be the product of the other two. These medians follow whichever modes still carry the heat, so more scattering can raise them.", "Branches are counted from the lowest at each wavevector.", "The phonons' mesh has 210 wavevectors, and a listed mode's share of the heat is that of all its equivalent wavevectors together. The modes nearest Γ also stand for the longer waves that the mesh misses, so their shares, and those of the lowest frequencies, depend on the mesh.", "Tunnelling between branches is in the conductivity, and is left out of the shares of the heat and of the medians.", "The grains' walls are taken to scatter every phonon. The values by axis within one grain have the bulk crystal's tunnelling.", "An element's sites are numbered in the order in which the structure lists them.", "Wavevectors q are in the reciprocal axes of the conventional cell.", "The remaining notes are on the crystal's structure and ground state.", "The gap in r²SCAN is typically 20 to 30% too narrow, by our tests."], "values": {"conductivity_W_per_m_K": 3.6, "conductivity_by_axis_W_per_m_K": {"a": 4.1, "b": 3.4, "c": 3.4}, "principal_conductivities_W_per_m_K": [3.3, 3.4, 4.1], "isotopically_pure_conductivity_W_per_m_K": 3.6, "conductivity_in_100_nm_grains_W_per_m_K": 2.9, "conductivity_by_axis_within_one_100_nm_grain_W_per_m_K": {"a": 3.2, "b": 2.8, "c": 2.8}, "frequency_below_which_heat_is_carried_in_100_nm_grains_cm-1": {"50%": 82, "90%": 314}, "percent_of_heat_by_the_lowest_three_branches_in_100_nm_grains": 63, "lattice_thermal_diffusivity_mm2_per_s": 1.5, "isochoric_heat_capacity_MJ_per_m3_K": 2.45, "heat_carriers": {"median_free_path_nm": 22, "median_speed_km_per_s": 4.1, "median_lifetime_ps": 5.0, "percent_of_heat_capacity_that_carries_half_the_heat": 0.48}, "frequency_below_which_heat_is_carried_cm-1": {"50%": 75, "90%": 269}, "percent_of_heat_by_frequency_cm-1": {"0 to 50": 25, "50 to 100": 45, "100 to 150": 9, "150 to 200": 6, "200 to 250": 4, "250 to 300": 3, "300 to 350": 2, "350 to 400": 1, "400 to 450": 1, "over 450": 4}, "percent_of_heat_by_branch": {"1": 22, "2": 32, "3": 18, "4": 2, "5": 2, "6": 1, "7 to 96": 23}, "modes_that_carry_the_most_heat": [{"branch": 2, "at": "q = (0, 0, 1/5)", "equivalent_wavevectors": 2, "frequency_cm-1": 38, "speed_km_per_s": 5.4, "lifetime_ps": 20, "percent_of_heat": 4.1}, {"branch": 2, "at": "q = (1/3, 0, −1/5)", "equivalent_wavevectors": 2, "frequency_cm-1": 35, "speed_km_per_s": 4.5, "lifetime_ps": 26, "percent_of_heat": 4.0}, {"branch": 3, "at": "q = (1/3, 0, −1/5)", "equivalent_wavevectors": 2, "frequency_cm-1": 75, "speed_km_per_s": 7.3, "lifetime_ps": 8.7, "percent_of_heat": 3.5}, {"branch": 3, "at": "q = (1/3, 0, 0)", "equivalent_wavevectors": 2, "frequency_cm-1": 79, "speed_km_per_s": 7.7, "lifetime_ps": 7.9, "percent_of_heat": 3.4}, {"branch": 1, "at": "q = (1/3, 1/7, −1/5)", "equivalent_wavevectors": 4, "frequency_cm-1": 50, "speed_km_per_s": 4.5, "lifetime_ps": 12, "percent_of_heat": 3.0}, {"branch": 2, "at": "q = (1/3, 0, 0)", "equivalent_wavevectors": 2, "frequency_cm-1": 43, "speed_km_per_s": 4.5, "lifetime_ps": 20, "percent_of_heat": 2.9}, {"branch": 2, "at": "q = (0, 1/7, 1/5)", "equivalent_wavevectors": 4, "frequency_cm-1": 51, "speed_km_per_s": 4.5, "lifetime_ps": 12, "percent_of_heat": 2.8}, {"branch": 2, "at": "q = (0, 1/7, 0)", "equivalent_wavevectors": 2, "frequency_cm-1": 36, "speed_km_per_s": 4.8, "lifetime_ps": 18, "percent_of_heat": 2.8}], "heat_capacity_weighted_anharmonic_linewidth_percent_of_frequency": 2.7, "cubic_forces_at_classical_thermal_displacements_percent_of_harmonic": 13, "four_phonon_percent_of_heat_carrying_phonons_scattering": 9, "tunnelling_percent_of_conductivity": 24}, "measured": ["Measured: thermal conductivity 7.5 W/(m K) (monoclinic C2/c, single crystal, 303 K, undoped).", "Measured: thermal conductivity 2.41 W/(m K) (polycrystal, 295 K, hot disk)."], "structure": {"cell": {"a": 13.664, "b": 6.426, "c": 9.966, "beta": 121.01}, "sites": [["Sc", "8f", 0.0452, 0.2455, 0.4872], ["Sc", "8f", 0.1409, 0.1172, 0.8445], ["Si", "8f", 0.1812, 0.4024, 0.309], ["O", "8f", 0.0137, 0.0956, 0.8927], ["O", "8f", 0.0814, 0.4718, 0.1346], ["O", "8f", 0.1294, 0.2046, 0.3549], ["O", "8f", 0.2021, 0.156, 0.6878], ["O", "8f", 0.2025, 0.4164, 0.934]], "relaxed_in": "r²SCAN", "starting_structure": "a calculated one from the Materials Project"}, "ground_state": {"method": "r²SCAN", "program": "dft", "energy_above_hull_meV_per_atom": 15, "magnetic_order": "none"}, "notes_on_the_results": {"notes": ["The direction of the lowest principal value lies 7° from the normal to a and b.", "The conductivity would be 8% higher without four-phonon scattering, and unchanged in the relaxation-time approximation.", "Our own correction for the longest sound waves, which phono3py's mesh samples poorly, gives 15% of the conductivity.", "Tunnelling isn't calculated again for the mean values without four-phonon scattering, with one isotope of each element and in grains, but is held at 0.86 W/(m K).", "By the fitted force constants, the lowest optical mode at Γ is 116 cm⁻¹, with 53% of its kinetic energy on O (25% on O5 and 12% on O3) and 41% on Sc (31% on Sc2); and the lowest mode of the waves that double the cell, at q = (1, 0, 1/2), is 75 cm⁻¹, with 46% of its kinetic energy on Sc (30% on Sc2 and 16% on Sc1), 43% on O (15% on O5 and 10% on O3) and 11% on Si.", "A separate calculation of its harmonic spectrum, by frozen waves, found no imaginary mode at its own wavevectors."]}, "run_times": {"this_property": ["Drawing of randomly displaced supercells: 5 s on 4 vCPUs (AMD EPYC).", "r²SCAN single point, 68 runs: from 10 s (128 atoms, 2 k-points) to 52 s (160 atoms, 6 k-points) on 16 vCPUs (AMD EPYC), summing to 24 min.", "r²SCAN single point, 6 runs (96 atoms, 2 k-points): 25 to 29 s each on 4 vCPUs (AMD EPYC), summing to 2.8 min.", "r²SCAN DFPT permittivity and Born charges with their ground state (32 atoms, 30 k-points, further k-points of its own for the field's response): 18 s on 16 vCPUs (AMD EPYC).", "phono3py and FourPhonon, phonon Boltzmann transport with three-phonon scattering and randomly sampled four-phonon processes, after a fit of force constants to given forces (32 atoms, 210 three-phonon q-points): 11 min on 16 vCPUs (Intel Xeon).", "Together these used 9.5 vCPU-hours."]}}